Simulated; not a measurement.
{"formula": "TaMn2Al5", "space_group": "I4/mmm", "property": "relaxed structure and formation energy", "method": {"name": "r²SCAN", "program": "dft", "known_error": "On magnetic metals in our tests, it missed measured formation enthalpies by 0.08 eV per atom and volumes by 2% on average. Its competing phases and elements may have used any of our builds. Put on one zero, their energies agreed within 0.13 meV per atom in nine of ten, but about one magnetic run in fifty ended in another state."}, "notes": ["A learned potential took the relaxation's first steps, and DFT finished it. No distortion of lower symmetry was looked for, except any that an order of spins or orbitals brings, so the crystal may be unstable against one.", "The values with spin–orbit coupling rest on a further run, with no atom moved and the spins started along c. All the others leave it out.", "The hull is built from a list of measured and predicted phases of these elements, in the same method. Most of those were relaxed by a learned potential and then loosely by DFT, which in a few left the potential's cell as it was.", "In our tests the cohesive energies of 22 transition metals missed by 0.4 eV per atom on average, and a compound carries its elements' errors in proportion.", "The states at the Fermi level are averaged over about 0.1 eV.", "A label such as Al1 counts that element's sites, in the structure's order.", "The formation energy is relative to bcc Ta, antiferromagnetic δ-Mn (lower in r²SCAN than its usual form) and fcc Al.", "Our list of phases has no other structure of this formula, so none was compared.", "r²SCAN can give a metal moments that are too large, or that the real one lacks, and can choose the wrong order."], "structure": {"cell": {"a": 3.889, "c": 15.355}, "sites": [["Ta", "2a", 0, 0, 0], ["Mn", "4e", 0, 0, 0.2457], ["Al", "2b", 0, 0, 0.5], ["Al", "8g", 0, 0.5, 0.136]], "relaxed_in": "r²SCAN", "before_relaxation": {"source": "a calculated one from the Alexandria database", "space_group": "I4/mmm", "cell": {"a": 3.906, "c": 15.243}, "sites": [["Ta", "2a", 0, 0, 0], ["Mn", "4e", 0, 0, 0.2457], ["Al", "2b", 0, 0, 0.5], ["Al", "8g", 0, 0.5, 0.1387]]}}, "values": {"formation_energy_eV_per_atom": -0.309, "energy_above_hull_meV_per_atom": 38, "cohesive_energy_eV_per_atom": 4.36, "band_gap_eV": 0.0, "states_at_fermi_level_per_eV_per_atom": 0.51, "unenhanced_sommerfeld_coefficient_mJ_per_K2_per_mol_of_atoms": 1.2, "density_g_per_cm3": 6.09, "volume_Å3_per_atom": 14.51, "magnetic_order": "ferromagnetic", "kind_of_order_is_decided_in_this_method": true, "net_moment_μB_per_formula_unit": 5.04, "formation_energy_with_spin_orbit_eV_per_atom": -0.307, "band_gap_with_spin_orbit_eV": 0.0, "states_at_fermi_level_with_spin_orbit_per_eV_per_atom": 0.48, "dimensions_of_bonding": 3, "is_polar": false, "nearest_neighbours_Å": {"Mn–Al": 2.57, "Ta–Al": 2.75}, "neighbours": {"Ta": "12 Al (4 at 2.75 and 8 at 2.85 Å) [cuboctahedron]", "Mn": "8 Al (4 at 2.57 and 4 at 2.66 Å) and 4 Mn at 2.75 Å [cuboctahedron]", "Al1": "4 Ta at 2.75 Å and 8 Al at 2.85 Å [cuboctahedron]", "Al2": "4 Mn (2 at 2.57 and 2 at 2.66 Å), 6 Al (4 at 2.75 and 2 at 2.85 Å) and 2 Ta at 2.85 Å [cuboctahedron]"}, "shortest_distances_of_other_pairs_Å": {"Ta–Mn": 3.77, "Ta–Ta": 3.89}, "lowest_mixture_of_other_formulas": [{"formula": "MnAl", "space_group": "P4/mmm", "share_of_atoms": 0.5, "formation_energy_eV_per_atom": -0.324, "structure_is_from": "the Materials Project"}, {"formula": "TaAl3", "space_group": "I4/mmm", "share_of_atoms": 0.5, "formation_energy_eV_per_atom": -0.369, "structure_is_from": "the Materials Project"}], "energy_above_that_mixture_meV_per_atom": 38}, "notes_on_the_results": {"notes": ["The relaxed crystal is itself among the listed phases, one from Alexandria."]}, "run_times": {"relaxation_and_ground_state": ["The learned potential PET-OMat, first guess at the structure, which DFT may not use (8 atoms): 11 s on 4 vCPUs (Intel Xeon).", "r²SCAN single point, 14 runs: from 4 s (8 atoms, 400 k-points, light settings) to 2.1 min (32 atoms, 196 k-points, spin-polarised) on 4 vCPUs (Intel Xeon), summing to 6.4 min.", "r²SCAN single point, 4 runs (16 atoms, spin-polarised, light settings): from 5 s (200 k-points) to 15 s (288 k-points) on 16 vCPUs (AMD EPYC), summing to 38 s.", "r²SCAN single point, 2 runs (32 atoms, 128 k-points, spin-polarised, light settings): 3 s each on one H100 GPU.", "r²SCAN relaxation (8 atoms, 400 k-points, spin-polarised, 7 steps): 18 s on 4 vCPUs (Intel Xeon Platinum 8488C).", "r²SCAN relaxation (16 atoms, 200 k-points, spin-polarised, 7 steps): 4 s on one H100 GPU.", "r²SCAN relaxation, 2 runs (spin-polarised): 15 s (16 atoms, 392 k-points, 5 steps) and 34 s (32 atoms, 196 k-points, 4 steps) on 16 vCPUs (AMD EPYC).", "r²SCAN single point (8 atoms, 400 k-points, spin-polarised, light settings): 29 s on 4 vCPUs (Intel Xeon Platinum 8488C).", "r²SCAN single point with band energies (8 atoms, 784 k-points, bands at 172 k-points, spin-polarised): 34 s on 4 vCPUs (Intel Xeon 6975P-C).", "r²SCAN single point with density of states (8 atoms, 243 k-points, 1,944-point k-mesh for the density of states, spin-polarised): 12 s on 4 vCPUs (AMD EPYC 9R45).", "r²SCAN+SOC single point with density of states (8 atoms, 243 k-points, 1,944-point k-mesh for the density of states): 15 s on 16 vCPUs (AMD EPYC).", "Together these used 60 vCPU-minutes and 11 s of an H100."]}}